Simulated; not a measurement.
{"material": "amorphous SiO₂/largely crystalline HfO₂ with an oxide layer of 50% Ra and 50% Zr, at 10.9×10¹⁴ cations/cm²", "family": "thinner and thicker dipole layers between amorphous silica and largely crystalline hafnia", "design": {"dopant": "Ra", "codopant": "Zr", "share": 50, "cations": 12}, "added_cations_1e14_per_cm2": {"Ra": 5.44, "Zr": 5.44}, "method": "Learned potentials made this structure. NEP89 quenched the two films, and PET-MAD relaxed them, and then, with every mass set to 25 u, melted the middle of the stack at 5000 K, held it at 3200 K for 4.5 ps, cooled it to 1400 K in 9 ps and then to 100 K, and relaxed it. r²SCAN at 500 eV (PAW, Γ point, dipole correction) then relaxed it for up to 12 steps, towards 0.12 eV/Å. Atoms tagged 0 stayed where the potentials put them, and those tagged 2 moved as one body. The undoped stacks' and crystalline oxides' values were calculated beforehand in the DFT code, with the same PAW files. A threshold shift is the vacuum step of a blank, which is the same stack with a layer of HfO₂, less this stack's. The blank's layer has as many cations as this one. What HSE06 adds to the blank is taken from a blank with eight. No cell was tested for whether bonds still join the silica to the hafnia.", "check_against_measurements": "At this dose the method failed its check. With La, Al and Y, mean shifts from the blank were 0.37 V off, where predicting no shift gives 0.29, though the three came out in the measured order. From the stack with no layer, which wasn't the check's zero, they were 0.20 V off. The measured values were interpolated or scaled from other doses, and the other elements and quantities are unchecked at this one. No measured shift was compared for Ra. No measured shift was compared for Zr.", "limits": "There is no silicon channel, gate metal or fixed charge, and the layer was put at the interface by hand. The potentials have no explicit long-range electrostatics. PET-MAD's energies favour large dipoles more than r²SCAN's do, so it probably exaggerates differences between layers. The slab's free faces can set its gap. The melt's height is fixed by an assumed volume for each oxide, which the added thickness mostly repeats.", "note": "This is one small glass. Its step scatters from glass to glass by 0.6 to 1.2 V, depending on the layer, so only the mean of many is a prediction. A state's shares are as the DFT code divides it among the atoms, and another division would give other shares.", "zero_of_the_shifts": "The blank only adds HfO₂ to HfO₂, which should shift nothing, yet its vacuum step lies 0.41 ± 0.05 V from that of the stack with no layer, for an unknown cause. So the zero of these shifts is unsure by about that much, and those from the blank were mostly more negative than the measured ones.", "threshold_shift_of_all_cells_V": {"mean": -0.946, "standard_error": 0.072, "cells": 127, "mean_from_the_stack_with_no_layer": -0.534}, "r2SCAN": {"vacuum_step_hafnia_less_silica_eV": -1.18, "slab_gap_eV": 3.934, "highest_filled_state_shares": {"O": 0.93, "Si": 0.0, "Hf": 0.02, "Ra": 0.02, "Zr": 0.03}, "lowest_empty_state_shares": {"O": 0.47, "Si": 0.01, "Hf": 0.04, "Ra": 0.18, "Zr": 0.3}, "threshold_shift_V": -1.099, "largest_force_left_eV_per_angstrom": 0.4, "dopants": {"Ra": {"effective_coordination_number": 5.89, "oxygen_bond_angstrom": 2.801, "share_of_its_oxygens_on_Si": 0.33, "share_of_its_oxygens_on_Hf": 0.44}, "Zr": {"effective_coordination_number": 4.52, "oxygen_bond_angstrom": 2.029, "share_of_its_oxygens_on_Si": 0.36, "share_of_its_oxygens_on_Hf": 0.32}}, "Si_O_Si_bridges": 43, "oxygens_on_one_Si": 10, "O_O_bonds": 0}, "structure_from_the_learned_potentials": {"cell_angstrom": [10.5, 10.5, 31.0], "elements": "O O O Si O O Si O O Si Si Si O O Si Si O Si O Si O Si Si Si O O Si O Si O O O Si Si O O Si O O Si O O Si O O O O O O O O O O Si O Si Si O O Si O O O O O O O O Si O O O O Hf Hf O O O O O O O O Hf Hf O O Hf O O O Hf O O O O Hf Hf O O O O Hf O Hf O O O Hf O Hf Hf O O O O O Hf Hf Hf O O O Hf Hf O O Hf O Hf O O O Hf O Hf O O O O Hf O Hf O O O Ra Zr Ra O Zr Ra O Ra Ra Zr Zr O Zr O O O O O Zr O O O O O O Ra O O", "tags": "011011110011110001000010000011011101011110111101000011001110011110001010212112212221211212111111112222111222212212111221122122111222221121122211111111111111111111111111111111", "positions_angstrom": [[9.99, 1.163, 5.294], [7.59, 0.275, 11.236], [2.726, 7.948, 13.454], [6.334, 0.602, 7.083], [10.391, 7.957, 9.212], [9.241, 4.084, 12.507], [7.211, 0.635, 12.734], [9.285, 2.175, 17.741], [8.33, 4.993, 7.786], [7.31, 4.896, 9.05], [10.389, 1.901, 9.253], [4.48, 8.709, 9.932], [5.541, 7.935, 10.875], [10.025, 3.272, 10.02], [10.016, 8.405, 7.674], [2.273, 7.023, 6.904], [2.165, 5.665, 6.006], [0.166, 6.792, 10.312], [5.89, 4.426, 8.37], [10.462, 2.546, 6.083], [2.137, 4.033, 8.075], [7.879, 7.685, 5.86], [3.259, 4.6, 11.797], [8.198, 4.75, 6.169], [9.816, 9.944, 7.173], [5.176, 10.099, 6.531], [4.969, 8.501, 6.753], [7.59, 0.715, 6.065], [4.537, 0.458, 11.766], [6.998, 6.39, 9.49], [8.616, 7.689, 7.298], [2.191, 3.426, 11.614], [9.172, 4.279, 10.938], [5.204, 9.301, 14.139], [2.608, 6.528, 8.429], [7.651, 3.992, 10.343], [9.007, 10.452, 5.848], [0.652, 1.785, 12.754], [3.644, 4.958, 10.253], [7.97, 10.346, 9.721], [3.176, 1.231, 11.783], [3.49, 7.952, 6.309], [7.089, 7.546, 10.552], [9.356, 5.877, 10.587], [9.307, 0.706, 9.475], [1.229, 9.813, 12.601], [8.546, 9.016, 5.097], [9.205, 4.857, 17.162], [6.987, 0.029, 8.448], [0.841, 7.789, 6.953], [8.214, 6.169, 5.326], [1.482, 3.083, 5.722], [3.007, 8.498, 10.715], [1.984, 8.486, 12.082], [6.249, 7.796, 6.015], [5.566, 3.624, 6.971], [2.424, 5.16, 9.204], [5.758, 1.391, 12.447], [1.232, 1.438, 10.061], [2.477, 4.132, 6.49], [10.492, 2.224, 7.665], [8.4, 1.271, 13.584], [7.986, 8.742, 9.921], [0.724, 7.517, 11.646], [4.623, 4.702, 12.715], [5.664, 2.043, 7.283], [4.088, 3.887, 6.343], [4.992, 8.235, 8.342], [1.722, 1.886, 11.558], [6.736, 4.058, 5.922], [1.123, 5.517, 10.049], [9.41, 3.754, 5.739], [3.616, 0.403, 23.89], [9.027, 0.406, 21.744], [2.204, 5.66, 24.375], [4.933, 1.944, 21.67], [2.444, 0.387, 20.291], [8.824, 2.161, 25.854], [8.826, 9.157, 25.855], [2.509, 5.706, 22.153], [1.088, 0.41, 24.089], [6.34, 3.911, 24.09], [0.767, 9.161, 25.901], [6.445, 5.654, 20.489], [10.12, 0.409, 25.482], [0.191, 0.386, 15.808], [4.949, 9.378, 21.447], [2.205, 9.159, 24.375], [7.737, 9.084, 22.189], [8.825, 5.661, 25.857], [10.49, 7.384, 20.138], [9.168, 3.918, 21.762], [7.748, 2.218, 22.228], [9.341, 9.004, 14.107], [7.745, 5.625, 22.178], [7.851, 3.885, 20.161], [3.869, 7.42, 21.724], [6.542, 2.276, 20.51], [8.868, 7.404, 23.897], [3.574, 9.157, 25.848], [8.868, 0.405, 23.898], [0.766, 2.16, 25.902], [1.149, 9.149, 20.383], [5.256, 7.31, 20.114], [1.259, 5.693, 20.435], [6.34, 0.412, 24.089], [3.615, 3.907, 23.891], [1.087, 3.91, 24.087], [4.868, 7.41, 25.476], [2.464, 2.176, 22.253], [7.456, 9.161, 24.382], [2.203, 2.161, 24.374], [10.236, 9.215, 21.877], [6.014, 2.16, 25.903], [5.007, 5.705, 22.028], [10.345, 0.488, 19.996], [10.245, 2.135, 21.953], [4.867, 0.409, 25.475], [10.12, 3.909, 25.481], [1.25, 2.18, 20.569], [7.476, 0.404, 20.374], [1.09, 7.409, 24.088], [6.341, 7.411, 24.091], [3.892, 3.947, 21.785], [4.868, 3.909, 25.476], [6.015, 5.659, 25.903], [7.856, 7.332, 20.219], [6.605, 8.975, 20.305], [2.562, 3.881, 20.295], [7.455, 2.161, 24.381], [3.573, 2.158, 25.845], [3.575, 5.661, 25.846], [0.768, 5.658, 25.901], [10.12, 7.409, 25.48], [6.585, 9.113, 18.332], [9.166, 7.389, 21.8], [3.617, 7.405, 23.89], [6.622, 5.46, 18.378], [1.384, 5.52, 18.397], [8.865, 3.908, 23.898], [7.455, 5.66, 24.383], [6.014, 9.162, 25.902], [3.674, 0.367, 21.855], [0.051, 3.89, 20.08], [10.292, 5.631, 21.948], [4.802, 10.312, 10.287], [6.973, 4.027, 13.737], [7.563, 3.786, 17.797], [0.355, 5.095, 14.226], [6.753, 9.843, 13.712], [10.394, 0.234, 13.837], [8.939, 7.34, 17.73], [1.415, 3.751, 16.168], [7.05, 0.559, 16.639], [3.82, 8.172, 17.594], [0.363, 3.891, 17.762], [3.911, 6.412, 13.879], [4.366, 9.792, 12.871], [7.833, 7.802, 13.806], [8.26, 6.301, 14.869], [3.721, 6.018, 15.732], [6.36, 2.182, 18.531], [7.662, 7.13, 12.001], [5.272, 3.973, 20.265], [0.262, 0.69, 17.816], [4.835, 9.761, 15.603], [6.594, 3.3, 16.16], [2.403, 5.621, 12.71], [1.022, 9.344, 18.308], [2.467, 9.106, 22.23], [2.54, 7.492, 20.181], [3.851, 3.935, 17.482], [1.483, 2.12, 18.416], [5.596, 7.698, 14.076]]}, "structure_after_r2SCAN": {"cell_angstrom": [10.5, 10.5, 31.0], "elements": "O O O Si O O Si O O Si Si Si O O Si Si O Si O Si O Si Si Si O O Si O Si O O O Si Si O O Si O O Si O O Si O O O O O O O O O O Si O Si Si O O Si O O O O O O O O Si O O O O Hf Hf O O O O O O O O Hf Hf O O Hf O O O Hf O O O O Hf Hf O O O O Hf O Hf O O O Hf O Hf Hf O O O O O Hf Hf Hf O O O Hf Hf O O Hf O Hf O O O Hf O Hf O O O O Hf O Hf O O O Ra Zr Ra O Zr Ra O Ra Ra Zr Zr O Zr O O O O O Zr O O O O O O Ra O O", "tags": "011011110011110001000010000011011101011110111101000011001110011110001010212112212221211212111111112222111222212212111221122122111222221121122211111111111111111111111111111111", "positions_angstrom": [[9.99, 1.163, 5.294], [7.456, 0.276, 11.181], [2.766, 7.799, 13.35], [6.334, 0.602, 7.083], [10.438, 8.047, 9.21], [9.474, 4.302, 12.405], [7.141, 0.674, 12.68], [9.295, 2.164, 17.49], [8.33, 4.993, 7.786], [7.31, 4.896, 9.05], [10.382, 1.854, 9.23], [4.473, 8.716, 9.907], [5.552, 7.98, 10.861], [10.074, 3.241, 9.987], [10.016, 8.405, 7.674], [2.273, 7.023, 6.904], [2.165, 5.665, 6.006], [0.197, 6.831, 10.26], [5.89, 4.426, 8.37], [10.462, 2.546, 6.083], [2.137, 4.033, 8.075], [7.879, 7.685, 5.86], [3.354, 4.505, 11.65], [8.198, 4.75, 6.169], [9.816, 9.944, 7.173], [5.176, 10.099, 6.531], [4.969, 8.501, 6.753], [7.59, 0.715, 6.065], [4.496, 0.454, 11.724], [6.919, 6.401, 9.392], [8.616, 7.689, 7.298], [2.338, 3.358, 11.183], [9.292, 4.356, 10.848], [5.141, 9.297, 14.098], [2.608, 6.528, 8.429], [7.724, 4.035, 10.351], [9.007, 10.452, 5.848], [0.604, 1.845, 12.494], [3.738, 5.064, 10.166], [7.949, 10.311, 9.729], [3.119, 1.181, 11.807], [3.49, 7.952, 6.309], [7.066, 7.484, 10.521], [9.356, 5.934, 10.355], [9.287, 0.679, 9.494], [1.353, 9.8, 12.596], [8.546, 9.016, 5.097], [9.227, 4.822, 16.834], [6.987, 0.029, 8.448], [0.841, 7.789, 6.953], [8.214, 6.169, 5.326], [1.482, 3.083, 5.722], [3.001, 8.454, 10.65], [2.022, 8.448, 12.042], [6.249, 7.796, 6.015], [5.566, 3.624, 6.971], [2.443, 5.159, 9.202], [5.681, 1.414, 12.402], [1.259, 1.325, 9.911], [2.477, 4.132, 6.49], [10.492, 2.224, 7.665], [8.282, 1.446, 13.466], [8.0, 8.705, 9.977], [0.726, 7.506, 11.629], [4.718, 4.565, 12.553], [5.664, 2.043, 7.283], [4.088, 3.887, 6.343], [4.992, 8.235, 8.342], [1.743, 1.876, 11.372], [6.736, 4.058, 5.922], [1.143, 5.532, 10.047], [9.41, 3.754, 5.739], [3.736, 0.339, 23.573], [9.129, 0.372, 21.422], [2.323, 5.596, 24.058], [5.01, 1.865, 21.333], [2.511, 0.318, 19.968], [8.944, 2.097, 25.538], [8.946, 9.093, 25.539], [2.606, 5.644, 21.825], [1.208, 0.346, 23.773], [6.459, 3.848, 23.773], [0.886, 9.097, 25.585], [6.538, 5.596, 20.201], [10.24, 0.346, 25.165], [-0.107, 0.232, 15.561], [5.04, 9.344, 21.129], [2.324, 9.096, 24.058], [7.854, 9.032, 21.901], [8.945, 5.598, 25.54], [10.607, 7.292, 19.874], [9.26, 3.856, 21.448], [7.846, 2.169, 21.92], [9.185, 9.281, 13.123], [7.849, 5.552, 21.889], [7.933, 3.837, 19.85], [3.958, 7.374, 21.406], [6.624, 2.223, 20.189], [8.987, 7.34, 23.58], [3.694, 9.094, 25.531], [8.988, 0.342, 23.582], [0.886, 2.097, 25.586], [1.239, 9.065, 20.017], [5.368, 7.271, 19.866], [1.345, 5.614, 20.107], [6.46, 0.348, 23.772], [3.734, 3.843, 23.575], [1.206, 3.846, 23.77], [4.987, 7.346, 25.16], [2.552, 2.113, 21.938], [7.576, 9.097, 24.066], [2.322, 2.097, 24.058], [10.339, 9.173, 21.516], [6.134, 2.096, 25.586], [5.091, 5.649, 21.731], [10.398, 0.52, 19.708], [10.355, 2.087, 21.688], [4.987, 0.345, 25.158], [10.24, 3.846, 25.164], [1.322, 2.118, 20.249], [7.573, 0.35, 20.072], [1.209, 7.345, 23.772], [6.461, 7.348, 23.775], [3.974, 3.88, 21.457], [4.987, 3.846, 25.159], [6.134, 5.596, 25.587], [7.96, 7.271, 19.951], [6.723, 8.918, 20.024], [2.658, 3.796, 19.96], [7.574, 2.097, 24.065], [3.692, 2.094, 25.528], [3.694, 5.597, 25.53], [0.887, 5.595, 25.584], [10.24, 7.345, 25.164], [6.724, 9.02, 18.07], [9.281, 7.323, 21.489], [3.736, 7.342, 23.573], [6.602, 5.443, 18.104], [1.422, 5.46, 18.093], [8.985, 3.844, 23.582], [7.575, 5.597, 24.067], [6.134, 9.098, 25.586], [3.748, 0.303, 21.532], [0.127, 3.821, 19.796], [10.392, 5.555, 21.656], [4.733, 10.327, 10.227], [7.136, 4.048, 13.47], [7.58, 3.797, 17.488], [0.422, 5.505, 14.191], [6.688, 9.922, 13.717], [10.359, 0.298, 13.556], [9.115, 7.369, 17.487], [1.35, 3.666, 15.84], [7.121, 0.553, 16.384], [4.275, 7.746, 17.379], [0.372, 3.837, 17.445], [4.027, 6.28, 13.688], [4.351, 9.743, 12.785], [7.793, 7.981, 13.531], [8.506, 6.887, 14.876], [3.803, 5.8, 15.488], [6.362, 2.157, 18.243], [7.52, 6.834, 11.945], [5.365, 3.919, 19.998], [0.213, 0.663, 17.534], [4.744, 9.763, 15.541], [6.602, 3.333, 15.887], [2.466, 5.429, 12.619], [0.854, 9.276, 18.033], [2.572, 9.04, 21.931], [2.654, 7.451, 19.845], [3.901, 3.619, 17.162], [1.522, 2.041, 18.081], [5.607, 7.717, 14.021]]}, "run_times": ["melt and quench of 2 cells with the learned potential PET-MAD, 64 runs (174 atoms): 2,303 to 6,166 s each on 4 vCPUs (AMD EPYC, Intel Xeon).", "r²SCAN relaxation, 127 runs (174 atoms): 258 to 2,136 s each on 16 vCPUs (AMD EPYC, Intel Xeon).", "HSE06 single point, 4 runs (174 atoms): 678 to 1,135 s each on 16 vCPUs (AMD EPYC)."]}